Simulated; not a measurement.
{"formula": "La2NiPdSb2", "space_group": "P-6m2", "property": "optical response and colour of a metal", "method": {"name": "r²SCAN", "program": "dft", "known_error": "In our tests on 21 metals, its reflectance near 633 nm missed the measured one by 4 percentage points in the median, but by 19 to 28 in copper, TiN and AuAl₂, and in an earlier test by 38 in VN."}, "notes": ["The spectrum is that of independent particles, without local fields or spin–orbit coupling. The free electrons' damping isn't calculated, but taken as 0.1 eV. The transitions between bands are smeared by 0.1 eV, and their lifetimes, which would smooth peaks and dips, are left out.", "A reflectance is a flat surface's at normal incidence, and the colour is that of its mirror reflection in daylight. They and ε are means over polarisations. The film is free-standing and has that mean ε, and the sunlight is AM1.5G. The sphere is far smaller than the wavelength, and a value for a range is a mean over photon energy.", "r²SCAN misplaces the f levels of La, so the transitions from or to them are unreliable.", "The lowest plasmon is taken as the first energy at which ε₁ rises through zero with an ε₂ under 2, or under 5 if that zero is sharp. The strongest peak of energy loss can lie far higher. Over 8 eV ε₁ often grazes zero, so the plasmon can be many eV wide, and another zero could have counted. Its energy hasn't been tested against measurement."], "values": {"unscreened_plasma_energy_of_free_electrons_eV": 1.61, "least_unscreened_plasma_energy_over_polarisations_eV": 0.79, "polarisation_of_plasmon_and_onset": "across c", "lowest_plasmon_eV": 12.53, "interband_onset_eV": null, "reflectance_percent": {"450 nm": 41, "550 nm": 41, "633 nm": 48, "650 nm": 49}, "permittivity_at_633_nm": {"ε1": 3.1, "ε2": 17}, "interband_ε2": {"0.5 eV": 1.1, "0.75 eV": 3.9, "1 eV": 28, "1.25 eV": 21, "1.5 eV": 24, "2 eV": 16, "3 eV": 11, "5 eV": 10}, "colour_CIELAB": {"L*": 71, "a*": 5, "b*": 2, "C*": 6}, "sunlight_absorbed_by_an_opaque_piece_percent": 53, "daylight_through_a_10_nm_film_percent": 33, "width_of_hyperbolic_range_eV": 0.03, "absorption_of_a_small_sphere_in_water_um2_per_um3": {"400 to 700 nm": 15, "700 to 1350 nm": 4.3}, "mean_interband_ε2_from_800_to_2500_nm": 16}, "structure": {"cell": {"a": 4.53, "c": 8.361}, "sites": [["La", "2g", 0, 0, 0.2476], ["Ni", "1c", "1/3", "2/3", 0], ["Pd", "1f", "2/3", "1/3", 0.5], ["Sb", "1d", "1/3", "2/3", 0.5], ["Sb", "1e", "2/3", "1/3", 0]], "relaxed_in": "r²SCAN", "starting_structure": "a calculated one from the Open Quantum Materials Database"}, "ground_state": {"method": "r²SCAN", "program": "dft", "energy_above_hull_meV_per_atom": 46, "magnetic_order": "none"}, "notes_on_the_results": {"notes": ["The free electrons' plasma energy is 1.61 eV (1.9 across c and 0.8 along c). The plasmon is given for light polarised across c, where the crystal conducts best. That polarisation's ε₁ first rises through zero at 0.40 eV, but with an ε₂ of 6.5 that is too damped to count as a plasmon. The lowest zero that is sharp, or has little loss, is the plasmon at 12.53 eV.", "Up to 8 eV, the mean ε₂ of the transitions between bands has a local peak of 30 at 1.1 eV. For light polarised across c, the ε₂ of the transitions between bands is already over 1 at 0.3 eV, the lowest energy that is looked at, so no onset is given. A clear window, in which it stays under 1 just above the plasmon, is looked for only where the plasmon lies under 5 eV.", "The absorption of a small sphere of it in water has no strong, clear peak between 0.5 and 5 eV, but rises to 48 μm² per μm³ by 5 eV. The sphere's plasmon needs ε₁ near −3.5 and a small ε₂.", "From 4.90 eV to 5.11 eV, ε₁ is negative for one polarisation and positive for another, and that is the widest of several such stretches. But to count as hyperbolic it has to be larger in size than ε₂ in both, and no such range is 0.05 eV wide. Within that stretch it comes nearest at 5.00 eV, where ε is −0.97 + 10i across c and 1.2 + 11i along c."]}, "run_times": {"this_property": ["r²SCAN single point with independent-particle optics (6 atoms, 600 k-points, 121 bands, k·p interpolation between the k-points): 1.9 min on 4 vCPUs (AMD EPYC)."]}}